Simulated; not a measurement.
{"material": "amorphous Sc₀.₇Ca₀.₃O₁.₁₆N₀.₁₃ on GaN", "family": "amorphous insulators on GaN and silicon carbide", "design": {"channel": "GaN", "host": "Sc", "guest": "Ca", "share": 0.3, "nitrogen": 0.1}, "what": "one cell of amorphous Sc₀.₇Ca₀.₃O₁.₁₆N₀.₁₃", "formula": "Ca14Sc32N6O53", "method": "Quenched from the melt with the learned potential PET-MAD, which also gave the vibrations, and relaxed with its cell in r²SCAN (our DFT code). The gap with vibrations is from one snapshot, so its difference from the gap at rest is noisy. A gap is at Γ. It passes over one filled level for every 20 anions, and up to as many empty ones that are spread over fewer than ten atoms. The optical permittivity is from r²SCAN in VASP.", "check_against_measurements": {"summary": "Barriers for holes were compared with 18 photoemission values from three groups, mostly of simple oxides on GaN. A change of insulator within one group's values was 0.63 eV off, against 1.03 eV for predicting no change, but among the metal oxides alone it was hardly better than predicting no change. Barriers for electrons failed the same check (1.6 eV off, no better than no change), and oxynitrides, the interface's own dipole and the other properties are unchecked.", "properties": {"barrier for holes": {"bar": "missed, with an error in a change of 0.63 eV, where 0.5 was allowed and predicting no change gives 1.03", "least_change_taken_as_resolved": "0.65 eV"}}, "failed": {"barrier for electrons": "an error in a change of 1.63 eV, against a bar of 0.50 and 1.60 for predicting no change"}}, "known_limit": "Against 12 measured cases on GaN and SiC, ten of this method's conduction edges were within about 0.8 eV, as often high as low. MgO's was about 3 eV too low, and that of an oxide of Al and Ti 1.5 eV too high. So a change in the barrier for electrons between insulators was no better than predicting none.", "caveats": ["By our own rule, a cell is partly crystallised if its cations' strongest Bragg peak is over half a perfect crystal's. Glassy ones have 0.15 to 0.4 of it, and some lie between.", "The hybrid's gaps of these glasses can miss those of real films by about 2 eV either way. Silica's is 9.9 eV against a measured 8.9 (Afanas'ev and Stesmans, 2000), and MgO's barriers on GaN are 2.3 eV for holes and 0.1 for electrons, against a measured 1.2 and 2.8 (Supardan and colleagues, 2019)."], "quench_ps": 14.1, "partly_crystallised": false, "gap_ev": {"r2scan": 3.213, "hse06": 4.058, "dielectric_dependent_pbe0": 4.748, "dielectric_dependent_pbe0_with_vibrations": 4.412}, "cations": {"Ca": {"anions_around": 5.571, "median_bond_angstrom": 2.387}, "Sc": {"anions_around": 5.375, "median_bond_angstrom": 2.088}}, "largest_force_left_ev_angstrom": 0.047, "structure_from_learned_potential": {"lattice_angstrom": [[11.439, 0.0, 0.0], [0.0, 11.439, 0.0], [0.0, 0.0, 11.439]], "sites_fractional": [["O", 0.0681, 0.0216, 0.0771], ["Ca", 0.0953, 0.9447, 0.2775], ["Sc", 0.6138, 0.127, 0.4245], ["Sc", 0.2042, 0.471, 0.4874], ["Ca", 0.585, 0.883, 0.2855], ["O", 0.0202, 0.5029, 0.2126], ["N", 0.4145, 0.2328, 0.1616], ["Ca", 0.5384, 0.9169, 0.6177], ["Sc", 0.9294, 0.9959, 0.9637], ["O", 0.987, 0.7757, 0.2964], ["Sc", 0.7405, 0.1668, 0.6713], ["O", 0.2759, 0.1205, 0.9999], ["Sc", 0.8421, 0.8041, 0.1868], ["Sc", 0.6158, 0.6626, 0.7699], ["O", 0.1653, 0.7955, 0.0899], ["O", 0.0098, 0.6016, 0.8848], ["Sc", 0.079, 0.6754, 0.1876], ["O", 0.5868, 0.9997, 0.1131], ["O", 0.8431, 0.3735, 0.3629], ["Sc", 0.8483, 0.6416, 0.9565], ["O", 0.9972, 0.2431, 0.9398], ["O", 0.6054, 0.2138, 0.7725], ["Sc", 0.3527, 0.8081, 0.8182], ["O", 0.8463, 0.4676, 0.9757], ["O", 0.9476, 0.7128, 0.0811], ["O", 0.6027, 0.7272, 0.6032], ["O", 0.9098, 0.2006, 0.1717], ["Sc", 0.2242, 0.9491, 0.0302], ["O", 0.4923, 0.9847, 0.4249], ["O", 0.7869, 0.6687, 0.7947], ["O", 0.251, 0.6663, 0.8947], ["Sc", 0.0867, 0.1939, 0.0787], ["Sc", 0.5778, 0.8243, 0.9907], ["Sc", 0.3814, 0.5736, 0.3077], ["O", 0.69, 0.2307, 0.036], ["O", 0.5524, 0.5372, 0.3875], ["O", 0.2625, 0.1484, 0.456], ["O", 0.7089, 0.7206, 0.088], ["Sc", 0.6519, 0.3775, 0.3796], ["O", 0.338, 0.7304, 0.6612], ["Sc", 0.0894, 0.1705, 0.5279], ["Sc", 0.9608, 0.2069, 0.7665], ["O", 0.1976, 0.8854, 0.4531], ["O", 0.1346, 0.2569, 0.2341], ["N", 0.8416, 0.0619, 0.8153], ["O", 0.6785, 0.0431, 0.5685], ["Sc", 0.7512, 0.7051, 0.5151], ["Ca", 0.4575, 0.592, 0.5681], ["O", 0.308, 0.6356, 0.4449], ["Sc", 0.3376, 0.2923, 0.997], ["Sc", 0.2122, 0.739, 0.5429], ["Ca", 0.8341, 0.3826, 0.1505], ["O", 0.7284, 0.0152, 0.328], ["O", 0.828, 0.9578, 0.0996], ["Sc", 0.7471, 0.1063, 0.1754], ["Sc", 0.3191, 0.9958, 0.4072], ["O", 0.6575, 0.4548, 0.1985], ["Ca", 0.9557, 0.5739, 0.6945], ["O", 0.6914, 0.2869, 0.5311], ["O", 0.6583, 0.8819, 0.8451], ["Sc", 0.0226, 0.4263, 0.9303], ["Sc", 0.6341, 0.6225, 0.2333], ["O", 0.6571, 0.2316, 0.2751], ["N", 0.4959, 0.7008, 0.8969], ["O", 0.9418, 0.8419, 0.8814], ["Sc", 0.1787, 0.4273, 0.2], ["Ca", 0.861, 0.9964, 0.4809], ["O", 0.8321, 0.3312, 0.7327], ["N", 0.2941, 0.4214, 0.339], ["Ca", 0.393, 0.5221, 0.85], ["O", 0.0604, 0.4048, 0.7662], ["O", 0.4845, 0.7038, 0.2142], ["Sc", 0.9824, 0.2474, 0.3248], ["Ca", 0.2805, 0.0812, 0.7985], ["Sc", 0.3469, 0.2565, 0.3363], ["Ca", 0.3481, 0.7049, 0.0655], ["Ca", 0.6466, 0.0801, 0.9083], ["Ca", 0.4965, 0.3167, 0.6437], ["O", 0.3984, 0.898, 0.0118], ["O", 0.3325, 0.2884, 0.8165], ["O", 0.1359, 0.1736, 0.7013], ["Sc", 0.8163, 0.8752, 0.7646], ["Ca", 0.9566, 0.5428, 0.3983], ["O", 0.5539, 0.5002, 0.7312], ["O", 0.4918, 0.2635, 0.4365], ["Sc", 0.5672, 0.3178, 0.124], ["O", 0.1783, 0.3727, 0.026], ["N", 0.9139, 0.1702, 0.5852], ["O", 0.2451, 0.5946, 0.188], ["O", 0.2981, 0.9905, 0.2316], ["Ca", 0.6874, 0.3732, 0.8649], ["Sc", 0.0998, 0.748, 0.9239], ["O", 0.4114, 0.9586, 0.7477], ["O", 0.8428, 0.8291, 0.5936], ["O", 0.1918, 0.9001, 0.8671], ["Sc", 0.4188, 0.06, 0.122], ["O", 0.8274, 0.5519, 0.5418], ["O", 0.0151, 0.0853, 0.3828], ["Sc", 0.2052, 0.3354, 0.7124], ["Sc", 0.868, 0.342, 0.5511], ["O", 0.479, 0.4002, 0.99], ["O", 0.7329, 0.7362, 0.3321], ["O", 0.3164, 0.4355, 0.6186], ["O", 0.0913, 0.6096, 0.5413], ["N", 0.0626, 0.3493, 0.4848]]}, "structure_after_r2scan": {"lattice_angstrom": [[11.314, 0.246, -0.259], [0.246, 10.845, 0.025], [-0.259, 0.025, 11.821]], "sites_fractional": [["O", 0.0746, 0.0055, 0.0901], ["Ca", 0.1076, 0.967, 0.2845], ["Sc", 0.6287, 0.0977, 0.4104], ["Sc", 0.1987, 0.4721, 0.4928], ["Ca", 0.5253, 0.8884, 0.2504], ["O", 0.0236, 0.4988, 0.2364], ["N", 0.3973, 0.2654, 0.1641], ["Ca", 0.5449, 0.9403, 0.6334], ["Sc", 0.9319, 0.006, 0.9585], ["O", 0.9946, 0.7973, 0.2716], ["Sc", 0.7535, 0.1478, 0.6555], ["O", 0.2722, 0.1201, 0.0119], ["Sc", 0.8137, 0.8311, 0.1957], ["Sc", 0.6222, 0.6717, 0.7878], ["O", 0.1659, 0.7546, 0.0387], ["O", 0.037, 0.5871, 0.8929], ["Sc", 0.0627, 0.6759, 0.1663], ["O", 0.5713, 0.0307, 0.0839], ["O", 0.8419, 0.3828, 0.3646], ["Sc", 0.8769, 0.6456, 0.9403], ["O", 0.0019, 0.1971, 0.9313], ["O", 0.5981, 0.1912, 0.7351], ["Sc", 0.3506, 0.8231, 0.783], ["O", 0.8524, 0.4604, 0.96], ["O", 0.8897, 0.6781, 0.1053], ["O", 0.608, 0.7387, 0.629], ["O", 0.9145, 0.2297, 0.1631], ["Sc", 0.2251, 0.9296, 0.0305], ["O", 0.5087, 0.9663, 0.434], ["O", 0.7997, 0.6517, 0.7849], ["O", 0.2055, 0.7082, 0.7326], ["Sc", 0.075, 0.1911, 0.093], ["Sc", 0.5423, 0.8522, 0.9771], ["Sc", 0.3696, 0.5784, 0.3325], ["O", 0.6667, 0.253, 0.0166], ["O", 0.5562, 0.5328, 0.4132], ["O", 0.2874, 0.1424, 0.4916], ["O", 0.6527, 0.7695, 0.1412], ["Sc", 0.657, 0.3672, 0.3727], ["O", 0.3586, 0.8604, 0.6132], ["Sc", 0.0984, 0.1347, 0.5275], ["Sc", 0.9758, 0.1793, 0.7534], ["O", 0.1601, 0.9179, 0.472], ["O", 0.1481, 0.2394, 0.2471], ["N", 0.8352, 0.0472, 0.8075], ["O", 0.7055, 0.0108, 0.5526], ["Sc", 0.7529, 0.6919, 0.5395], ["Ca", 0.4703, 0.6044, 0.5744], ["O", 0.3076, 0.6532, 0.469], ["Sc", 0.3109, 0.3137, 0.0069], ["Sc", 0.196, 0.7588, 0.5589], ["Ca", 0.8405, 0.4296, 0.1495], ["O", 0.7316, 0.9866, 0.2934], ["O", 0.8213, 0.9714, 0.0757], ["Sc", 0.7337, 0.1157, 0.1537], ["Sc", 0.3321, 0.9742, 0.4549], ["O", 0.6506, 0.4693, 0.2027], ["Ca", 0.9805, 0.5866, 0.6849], ["O", 0.7062, 0.2713, 0.5176], ["O", 0.6759, 0.8448, 0.8619], ["Sc", 0.0142, 0.3983, 0.9155], ["Sc", 0.6298, 0.6339, 0.2674], ["O", 0.6506, 0.2279, 0.26], ["N", 0.4623, 0.7057, 0.8814], ["O", 0.9521, 0.8277, 0.886], ["Sc", 0.1853, 0.4228, 0.2141], ["Ca", 0.8839, 0.9623, 0.4724], ["O", 0.8379, 0.3095, 0.722], ["N", 0.2915, 0.4157, 0.359], ["Ca", 0.3953, 0.5009, 0.8223], ["O", 0.0551, 0.3884, 0.7558], ["O", 0.4642, 0.6944, 0.245], ["Sc", 0.99, 0.2694, 0.3264], ["Ca", 0.3008, 0.0949, 0.8242], ["Sc", 0.3407, 0.2333, 0.3437], ["Ca", 0.3678, 0.6608, 0.0724], ["Ca", 0.638, 0.0805, 0.8938], ["Ca", 0.5086, 0.3137, 0.6029], ["O", 0.3922, 0.88, 0.0776], ["O", 0.3116, 0.3049, 0.8344], ["O", 0.153, 0.1507, 0.7006], ["Sc", 0.8219, 0.8622, 0.7631], ["Ca", 0.9385, 0.5819, 0.3919], ["O", 0.5659, 0.4989, 0.7358], ["O", 0.503, 0.2412, 0.4226], ["Sc", 0.553, 0.3436, 0.1167], ["O", 0.1447, 0.3698, 0.042], ["N", 0.9294, 0.1349, 0.5907], ["O", 0.2396, 0.598, 0.2012], ["O", 0.3282, 0.0224, 0.2762], ["Ca", 0.7061, 0.3656, 0.844], ["Sc", 0.1152, 0.7496, 0.8742], ["O", 0.4606, 0.9641, 0.8346], ["O", 0.8749, 0.7981, 0.6072], ["O", 0.2119, 0.9114, 0.8652], ["Sc", 0.4042, 0.0837, 0.1303], ["O", 0.8424, 0.5334, 0.5555], ["O", 0.9988, 0.0974, 0.3761], ["Sc", 0.201, 0.324, 0.6961], ["Sc", 0.8806, 0.3398, 0.5496], ["O", 0.4301, 0.4504, 0.0096], ["O", 0.7625, 0.7097, 0.3653], ["O", 0.3209, 0.4372, 0.6261], ["O", 0.0845, 0.6211, 0.5244], ["N", 0.0709, 0.3326, 0.5]]}, "run_times": ["r²SCAN and HSE06 on the channel's crystal in our DFT code (4 atoms): 11 s on 16 vCPUs (Intel Xeon).", "melt, quench and vibrations of the glass with PET-MAD, 6 runs (105 atoms): 922 to 1,402 s each on 4 vCPUs (AMD EPYC, Intel Xeon).", "r²SCAN relaxation of the glass in our DFT code, 6 runs (105 atoms): 171 to 815 s each on 16 vCPUs (AMD EPYC, Intel Xeon).", "levels of the glass in our DFT code, once with HSE06 and twice with dielectric-dependent PBE0, 6 runs (105 atoms): 298 to 610 s each on 16 vCPUs (AMD EPYC, Intel Xeon).", "melt and quench of the insulator on the channel with PET-MAD, 10 runs (291 atoms): 600 to 1,014 s each on 16 vCPUs (AMD EPYC, Intel Xeon).", "r²SCAN relaxation of the stack in our DFT code, 10 runs (381 atoms): 415 to 876 s each on 16 vCPUs (AMD EPYC, Intel Xeon)."]}